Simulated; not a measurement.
{"formula": "Ba5Ta4O15", "space_group": "P-3m1", "property": "point defect", "of": {"defect": "Nd on Ba's site", "site": ["Ba", "2d", "1/3", "2/3", 0.2114]}, "method": {"name": "HSE06 supercell at one k-point, with the atoms held where r²SCAN left them after a search in PBEsol, and corrected for its size, with the 4f electrons of Nd held in the core, as many as Nd³⁺ has", "program": "VASP 6.6.1, with our DFT code for the band gap and the permittivities, and pydefect 0.10.1 for the correction", "known_error": "This sort of defect wasn't checked systematically, but donors' levels deeper than 0.1 eV were 0.3 eV from measured ones on average, and anion vacancies' 0.5 eV; any level at which the 4f shell of Nd gains or loses an electron is missing, and so is any charge that needs one."}, "notes": ["In such a compound of Ta, HSE06's gap may be too wide as well as too narrow, and the levels' depths err with it.", "The remaining notes are on the crystal's structure and ground state.", "In a wide-gap oxide of Ti, V, Nb, Ta, Mo or W, the gap in r²SCAN is typically 0 to 15% below the measured edge of absorption, by our tests.", "With spin–orbit coupling a gap in r²SCAN is usually too narrow, so it needn't be nearer the real one than the gap without."], "caution": "Some of these results are doubtful; see the notes after them.", "values": {"host_band_gap_eV": 4.53, "stable_charges": [1, 0], "transition_levels": [{"charges": "+1/0", "above_valence_band_eV": null, "below_conduction_band_eV": null}]}, "structure": {"cell": {"a": 5.8, "c": 11.85}, "sites": [["Ba", "1a", 0, 0, 0], ["Ba", "2d", "1/3", "2/3", 0.2114], ["Ba", "2d", "1/3", "2/3", 0.5681], ["Ta", "2c", 0, 0, 0.3137], ["Ta", "2d", "1/3", "2/3", 0.8962], ["O", "3e", 0.5, 0, 0], ["O", "6i", 0.1633, 0.8367, 0.3859], ["O", "6i", 0.1689, 0.8311, 0.8093]], "relaxed_in": "r²SCAN", "starting_structure": "a measured one from the Crystallography Open Database"}, "ground_state": {"method": "r²SCAN", "program": "our DFT code", "energy_above_hull_meV_per_atom": 0, "magnetic_order": "none"}, "notes_on_the_results": {"notes": ["Charges from +1 to −1 were calculated, in a supercell of 72 atoms whose images lie 10.0 Å apart. There, at one mean-value k-point, away from Γ, VASP relaxed ten defect structures with PBEsol, and then, with r²SCAN, the best at each charge that the defect held. A relaxation stops, often at its first step in the second functional, once it is predicted to gain under 4 meV more in the first or 8 meV in the second, and that gain is counted. One that runs out of steps may have up to 50 meV left. The size correction (after Kumagai and Oba) uses a static permittivity of 19 to 49 by axis. Of three sites it is on the one that is lowest at a charge of +1, by 0.49 and 0.59 eV in PBEsol. Its other charges were started only there, and on another site its levels may differ.", "VASP then ran HSE06 on two of the defect's structures and on the perfect cell, with the atoms held. Those are the states that were stable in r²SCAN or might become so, and the hybrid hasn't tested any other charge. The valence-band top is the perfect cell's highest level, moved by r²SCAN's step from its k-point to the true top, and the gap of 4.5 eV is HSE06's by our DFT code. These values leave out spin–orbit coupling, which narrows the ground state's gap by 0.11 eV.", "A carrier is widely spread in the hybrid. In so small a cell its exchange with itself and the size correction then make its level too deep, so that isn't settled.", "As the Fermi level rises through the gap, the defect's charge goes from +1 to 0. (+1/0) isn't settled, and came out 4.34 eV above the valence-band top and 0.19 eV below the conduction-band bottom. No negative state was found to be stable in the gap.", "Counting from the valence-band top, the study from r²SCAN's energies, in the same gap, has (+1/0) not settled.", "At a charge of +1, it has 11 O at 2.34 to 3.20 Å, where Ba had 12 O at 2.68 to 3.01 Å (of which 1 O is now 3.22 Å away). At a charge of 0, with one unpaired electron and 74% of the atoms' spin on six Ta, it has 10 O at 2.34 to 3.21 Å, where Ba had 12 O at 2.68 to 3.01 Å (of which 2 O are now 3.22 Å away), and lies 0.3 Å off the site.", "At a charge of 0 a carrier has a wide orbital, which in so small a cell gains up to 0.13 eV too much by exchange with itself, so it may be bound that much less. At a charge of 0 the structure wasn't relaxed in the hybrid, and may spread the electron too far in so polar a crystal, so its level may be deeper.", "The 4f electrons of Nd are held in the core, so any band edge, level or trapping that they would bring is left out. At a charge of −1 the extra electrons spread widely from each of the search's usual starting structures that settled in PBEsol, whose conduction band lies too low. So four distorted starting structures were relaxed again at a k-point where that band lies 0.18 eV higher. None gave a settled structure with those electrons localised in the gap. A DX centre isn't ruled out.", "Places off the site weren't searched at a charge of +1, and so small an ion may lie lower at one. Only the nearest neighbours are listed, so longer bonds may be left out."]}, "run_times": {"this_property": ["Our DFT code, HSE06 single point with band energies (24 atoms, 36 k-points, bands at 1 k-point): 71 s on 16 vCPUs (AMD EPYC).", "Our DFT code, r²SCAN single point with band energies (24 atoms, 75 k-points, bands at 4 k-points): 15 s on 4 vCPUs (AMD EPYC).", "Our DFT code, r²SCAN DFPT Γ-point phonons, permittivity and Born charges with their ground state (24 atoms, 36 k-points, further k-points of its own for the field's response): 56 s on 16 vCPUs (AMD EPYC).", "pydefect, finite-size charge corrections, 17 runs: 2 to 4 s each on 4 vCPUs, summing to 45 s.", "Its runs, timed or not, include those on the perfect crystal, and the semilocal search for the defect's structures."]}}